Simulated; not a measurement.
{"formula": "Rb2Cd2Se2S", "space_group": "C2/m", "property": "spin–orbit splittings at the band edges", "method": {"name": "r²SCAN with spin–orbit coupling", "program": "dft", "known_error": "In our tests on 11 semiconductors with no atom heavier than tellurium, r²SCAN's split-off energies were typically 5% under the measured ones (in Carrier and Wei, arXiv:cond-mat/0403409), while its gaps are usually too narrow, and its spin splittings have had only one test against measurement (Sakano et al., arXiv:1205.3005)."}, "notes": ["The bands, and so the gap, were made self-consistent with spin–orbit coupling, with no atom moved.", "The crystal has an inversion, which with time reversal keeps every level twofold, so no band's spins are split.", "The remaining notes are on the crystal's structure and ground state.", "The gap in r²SCAN+rVV10 is typically 20 to 30% too narrow, by our tests."], "values": {"r²SCAN_gap_without_the_coupling_eV": 1.8, "r²SCAN_gap_with_the_coupling_eV": 1.77, "valence_top_at": "Γ", "conduction_bottom_at": "Γ", "valence_split_off_energy_eV": 0.21, "valence_spin_splitting_meV": 0, "valence_spin_splitting_coefficient_α_eV_Å": 0, "conduction_spin_splitting_meV": 0, "conduction_spin_splitting_coefficient_α_eV_Å": 0}, "structure": {"cell": {"a": 14.211, "b": 4.338, "c": 8.28, "beta": 122.76}, "sites": [["Rb", "4i", 0.4411, 0, 0.6689], ["Cd", "4i", 0.194, 0, 0.0801], ["Se", "4i", 0.1832, 0, 0.7352], ["S", "2a", 0, 0, 0]], "relaxed_in": "r²SCAN+rVV10", "starting_structure": "a calculated one from the Alexandria database"}, "ground_state": {"method": "r²SCAN+rVV10", "program": "dft", "energy_above_hull_meV_per_atom": 16, "magnetic_order": "none"}, "notes_on_the_results": {"notes": ["Without the coupling, the valence edge at Γ has three levels within 289 meV. With it, the second pair of levels there lies 193 meV lower than the first, and the third 374 meV lower. That fits one threefold level which the crystal field has split, with a split-off energy of 205 meV, though the levels' orbitals weren't examined.", "Without the coupling, the conduction edge isn't a threefold level that lies clear of the other bands, so it gets no split-off energy."]}, "run_times": {"this_property": ["r²SCAN single point, 2 runs (7 atoms): 10 s (48 k-points) and 16 s (200 k-points) on 4 vCPUs (Intel Xeon).", "r²SCAN single point with band energies, 2 runs (7 atoms, 48 k-points): 8 s (bands at 11 k-points) and 14 s (bands at 92 k-points) on 4 vCPUs (Intel Xeon).", "r²SCAN+SOC single point with band energies (7 atoms, 48 k-points, with a search for the band edges over many further k-points): 13 s on 16 vCPUs (Intel Xeon).", "Together these used 6.7 vCPU-minutes."]}}